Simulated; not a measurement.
{"formula": "DyVO4", "space_group": "I4_1/amd", "property": "the elastic constants, and the bulk, shear and Young's moduli", "method": {"name": "small strains, starting from the crystal as relaxed in r²SCAN+D4", "program": "our DFT code", "run_in": "r²SCAN+D4", "as_run": ["Our DFT code strained the relaxed crystal, in r²SCAN+D4."], "in_general": "The cell is strained slightly along each independent direction, its atoms are relaxed, and the elastic constants are read from the stresses, in the ground state's own method and magnetic order. The moduli are Hill's means for a dense polycrystal at 0 K. They say how a perfect crystal gives at first, and nothing of when it yields or breaks. Our DFT code, VASP or ABINIT gives the forces and stresses, and our own scripts fit the constants to them. Outside our DFT code they also relax the atoms, and they correct VASP's stress for its cutoff.", "caveats": ["Our PAW files hold the 4f electrons of Dy in the core, as those of a trivalent ion, so its 4f moments and levels are left out unless a method treats that shell by name."]}, "notes": ["Our DFT code strained the relaxed crystal, in r²SCAN+D4."], "caution": "Some of these results are doubtful; see the notes after them.", "structure": {"origin_choice": 2, "cell": {"a": 7.102, "c": 6.26}, "sites": [["Dy", "4a", 0, 0.75, 0.125], ["V", "4b", 0, 0.25, 0.375], ["O", "16h", 0, 0.0657, 0.2007]], "relaxed_in": "r²SCAN+D4", "starting_structure": "a measured one from the Crystallography Open Database"}, "values": {"bulk_modulus_in_GPa": 148, "shear_modulus_in_GPa": 55, "Young's_modulus_in_GPa": 147}, "notes_on_the_results": {"notes": ["Elastic constants in GPa (atoms relaxed under strains of about 1%, x along a and y in the plane of a and b): C₁₁ = 272, C₁₂ = 52.2, C₁₃ = 91.9, C₃₃ = 335, C₄₄ = 50.3, C₆₆ = 17.8.", "A polycrystal, by Hill's mean: bulk modulus 148 GPa, shear modulus 55.0 GPa, Young's modulus 147 GPa, Poisson's ratio 0.33. The crystal is so anisotropic that the mean is only a rough guide, since Reuss's and Voigt's bounds put the shear modulus between 43.5 and 66.6 GPa.", "A scan of these strained cells with the program dftd4 found no sharp step in D4."]}, "run_times": {"this_calculation": ["Our DFT code, r²SCAN+D4 relaxation in a fixed cell for the elastic constants, 3 runs (12 atoms, 5×5×5 k-mesh): from 7 s (4 steps) to 15 s (6 steps) on 16 vCPUs (AMD EPYC), summing to 36 s.", "Our DFT code, r²SCAN+D4 relaxation in a fixed cell for the elastic constants, 2 runs (12 atoms, 5×5×5 k-mesh): 14 s (2 steps) and 23 s (4 steps) on 4 vCPUs.", "dftd4, D4 dispersion coefficients under strain (12 atoms): 1 s on 4 vCPUs (Intel Xeon).", "Together these used 12 vCPU-minutes."]}}